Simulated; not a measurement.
{"formula": "C24H38N8O8", "space_group": "P-1", "property": "orbital make-up of the electronic states", "method": {"name": "r²SCAN+rVV10, with Löwdin's projections of the states", "program": "our DFT code", "known_error": "In our tests on 61 crystals, our DFT code and VASP agreed within 0.05 eV on a centre and 1 point on a share nine times in ten, but another choice of orbitals often changes a share by 10 to 60% of itself, and typically moves a centre by 0.1 eV, or by 0.3 for an early metal's d and 0.7 for a metal's p."}, "notes": ["Our DFT code projects the states on free atoms' orbitals, made orthogonal by Löwdin's method, and our own script averages over energy, so counts and shares are approximate.", "A shell's centre is the mean energy of the middle 80% of its filled states, over all its element's atoms, and its marks are the means around their 10% and 90% points. Its count includes its share of the bonds, so a formally empty shell has one too.", "Energies are from the valence-band top, and states are counted down to −12 eV. A shell may have gaps between its marks, so its centre is a mean and needn't be a level. Weight in a distant band can pull a mark far out, and the centre too.", "The shares of the highest filled and the lowest empty state are means over any states that are degenerate with them. Those within 0.3 eV can differ, since a flatter band nearby can outweigh that state.", "The rest of the states lies in shells that aren't named, such as most elements' outer s, or in no orbital, as between the atoms.", "The remaining notes are on the crystal's structure and ground state.", "In a crystal of molecules, the gap in r²SCAN+rVV10 was typically 35 to 45% narrower than by G₀W₀ in our tests."], "caution": "Some of these results are doubtful; see the notes after them.", "structure": {"cell": {"a": 6.511, "b": 10.275, "c": 11.253, "alpha": 70.76, "beta": 77.26, "gamma": 77.07}, "sites": [["C", "2i", 0.0087, 0.0614, 0.3684], ["C", "2i", 0.016, 0.1323, 0.2278], ["C", "2i", 0.1758, 0.9871, 0.5567], ["C", "2i", 0.1844, 0.0479, 0.4263], ["C", "2i", 0.1719, 0.8247, 0.1557], ["C", "2i", 0.2066, 0.6808, 0.1468], ["C", "2i", 0.2414, 0.6508, 0.5351], ["C", "2i", 0.2594, 0.5966, 0.6615], ["C", "2i", 0.2354, 0.5039, 0.0701], ["C", "2i", 0.2558, 0.4509, 0.1956], ["C", "2i", 0.2604, 0.4276, 0.5813], ["C", "2i", 0.2623, 0.2857, 0.575], ["H", "2i", 0.001, 0.8656, 0.1699], ["H", "2i", 0.0999, 0.2645, 0.5902], ["H", "2i", 0.1792, 0.7209, 0.9547], ["H", "2i", 0.2303, 0.7584, 0.4771], ["H", "2i", 0.2476, 0.8929, 0.0682], ["H", "2i", 0.2664, 0.6451, 0.7317], ["H", "2i", 0.2541, 0.2137, 0.9983], ["H", "2i", 0.2422, 0.4521, 0], ["H", "2i", 0.2417, 0.5559, 0.3388], ["H", "2i", 0.2406, 0.8261, 0.2351], ["H", "2i", 0.2832, 0.3802, 0.7759], ["H", "2i", 0.2786, 0.3443, 0.2547], ["H", "2i", 0.3117, 0.9766, 0.602], ["H", "2i", 0.3271, 0.0857, 0.3676], ["H", "2i", 0.3546, 0.1491, 0.8858], ["H", "2i", 0.3479, 0.2056, 0.6465], ["H", "2i", 0.3267, 0.9501, 0.8195], ["H", "2i", 0.3391, 0.277, 0.481], ["H", "2i", 0.4369, 0.0552, 0.1703], ["O", "2i", 0.1561, 0.8415, 0.8167], ["O", "2i", 0.1906, 0.1648, 0.1627], ["O", "2i", 0.3136, 0.2375, 0.9072], ["O", "2i", 0.4244, 1.0061, 0.826], ["N", "2i", 0.2054, 0.647, 0.0421], ["N", "2i", 0.2425, 0.5449, 0.4859], ["N", "2i", 0.238, 0.5625, 0.2411], ["N", "2i", 0.2713, 0.455, 0.6889]], "relaxed_in": "r²SCAN+rVV10", "starting_structure": "a measured one from the Crystallography Open Database"}, "values": {"filled_shells": {"C 2p": {"electrons_per_atom": 2.7, "centre_eV": -5.27, "lower_mark_eV": -9.4, "upper_mark_eV": -1.1}, "H 1s": {"electrons_per_atom": 0.6, "centre_eV": -6.43, "lower_mark_eV": -10.1, "upper_mark_eV": -4.1}, "O 2p": {"electrons_per_atom": 4.9, "centre_eV": -3.78, "lower_mark_eV": -7.9, "upper_mark_eV": -1.4}, "N 2p": {"electrons_per_atom": 3.7, "centre_eV": -5.67, "lower_mark_eV": -10.8, "upper_mark_eV": -1.8}}, "shares_within_0.3_eV_of_the_valence_band_top_percent": {"C 2p": 87, "N 2p": 8, "H 1s": 3, "the rest": 1}, "shares_within_0.3_eV_of_the_conduction_band_bottom_percent": {"C 2p": 74, "O 2p": 20, "H 1s": 1, "the rest": 4}, "shares_of_the_highest_filled_state_percent": {"C 2p": 88, "N 2p": 8, "H 1s": 3, "the rest": 1}, "shares_of_the_lowest_empty_state_percent": {"C 2p": 74, "O 2p": 20, "H 1s": 2, "the rest": 5}}, "ground_state": {"method": "r²SCAN+rVV10", "program": "our DFT code", "energy_above_hull_meV_per_atom": 127, "magnetic_order": "none"}, "notes_on_the_results": {"notes": ["What a shell has below the lowest energy that is counted, as in the 2s bands of N, O and F, is left out, so its count can be short. That limit may run through a band here, so the marks and centres of H 1s and N 2p may depend on it.", "The remaining notes are on the crystal's structure and ground state.", "Its volume ends 8% smaller than in the measured structure from which it began. The calculation leaves out thermal and zero-point expansion."]}, "run_times": {"this_property": ["Our DFT code, r²SCAN+rVV10 single point with density of states (78 atoms, 36 k-points, 324-point k-mesh for the density of states): 3.0 min on 16 vCPUs (AMD EPYC)."]}}